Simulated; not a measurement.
{"formula": "Ag7S2ClF2", "space_group": "Imm2", "property": "effective masses", "method": {"name": "r²SCAN without spin–orbit coupling or phonons, as the bare bands' conductivity masses, averaged over each edge's carriers at 300 K", "program": "The DFT code and BoltzTraP2 26.3.1"}, "notes": ["A carrier's mass is the harmonic mean over directions.", "The distance to the next band is the least at one k-point, among the states within 0.1 eV of the edge.", "Coordinates of k are in the reciprocal axes of the conventional cell.", "The remaining notes are on the crystal's structure and ground state.", "r²SCAN puts Cu's and Ag's filled d levels too high, so such a compound's gap is typically 0.6 to 1.1 eV too narrow, and can close."], "caution": "Some of these results are doubtful; see the notes after them.", "structure": {"cell": {"a": 4.796, "b": 18.727, "c": 4.818}, "sites": [["Ag", "2a", 0, 0, 0], ["Ag", "4d", 0, 0.1118, 0.491], ["Ag", "4d", 0, 0.2843, 0.9729], ["Ag", "4d", 0, 0.3887, 0.4453], ["S", "4d", 0, 0.1303, 0.9909], ["Cl", "2b", 0, 0.5, 0.9706], ["F", "4d", 0, 0.2499, 0.4808]], "relaxed_in": "r²SCAN", "starting_structure": "a calculated one from the Alexandria database"}, "values": {"electron_mass_mₑ": 0.34, "electron_masses_by_direction_mₑ": {"along c": 0.26, "along a": 0.28, "along b": 0.74}, "electron_density_of_states_mass_mₑ": 0.37, "effective_density_of_conduction_states_at_300_K_per_cm3": 5.6e+18, "conduction_bottom_at": "Γ", "distance_to_the_next_conduction_band_eV": 1.16, "hole_mass_mₑ": 1.7, "hole_masses_by_direction_mₑ": {"along a": 1.1, "along c": 1.6, "along b": 4.2}, "hole_density_of_states_mass_mₑ": 2.5, "effective_density_of_valence_states_at_300_K_per_cm3": 9.7e+19, "valence_top_at": "zone-boundary point k = (0.5, 0, 0.5)", "distance_to_the_next_valence_band_eV": 0.01}, "ground_state": {"method": "r²SCAN", "program": "dft", "energy_above_hull_meV_per_atom": 36, "magnetic_order": "none"}, "notes_on_the_results": {"notes": ["The gap of these bands, 0.63 eV, is well under HSE06's with spin–orbit coupling, 1.31, so a light band's mass is probably too light."], "on_the_method": {"known_error": "These bands' gap is far from HSE06's, which our tests don't cover, and a light band's mass can then be off by a factor of two or more."}}, "run_times": {"this_property": ["r²SCAN single point with band energies (12 atoms, 100 k-points, bands at 50 k-points): 51 s on 4 vCPUs (Intel Xeon).", "r²SCAN single point with band energies, 5 runs (12 atoms, 100 k-points): from 18 s (bands at 112 k-points) to 33 s (bands at 320 k-points) on 16 vCPUs (Intel Xeon), summing to 2.2 min.", "BoltzTraP2, band interpolation and Boltzmann transport (12 atoms, 4 bands, 639 irreducible k-points): 24 s on 4 vCPUs (AMD EPYC).", "Together these used 40 vCPU-minutes."]}}